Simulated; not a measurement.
{"formula": "EuCuTeF", "space_group": "P4/nmm", "property": "surface energy and band edges", "of": {"face": "(1 0 1)", "termination": "Te, with CuF at 0.68 Å beneath it as cut"}, "method": {"name": "r²SCAN on a slab, with HSE06 for the band edges that are marked so", "program": "our DFT code", "known_error": "Magnets with a gap are untested, and on ten faces of other crystals ionisation energies were on average 0.8 eV too low in r²SCAN and 0.4 eV off in HSE06, and up to 1.7 and 1.1 too low."}, "notes": ["The slab was started in the crystal's magnetic order, and no other was tried at the face.", "The moments are sizes, for each element's outermost atoms, however deep those lie. Each is within a sphere whose radius is about 0.4 of its atom's shortest bond, so a change in that bond at the face changes the value by that alone.", "The cut breaks 9.4 Eu–Te (3.37 Å), 4.7 Cu–Te (2.65 Å) and 4.7 Eu–F (2.51 Å) bonds per nm², besides 4.7 Cu–Cu (2.97 Å) contacts, for the two new faces together.", "The slab's atoms weren't shaken in DFT, so any distortion that orders the orbitals at the face may have been missed. In our tests with a U on six faces whose ions have a choice of orbitals, shaking lowered two surface energies, by 12 and 23%.", "The slab is bare and stoichiometric. A learned potential (PET-OMat) chose its cut and starting positions, from which r²SCAN relaxed it, with its middle held. A reconstruction may have been missed.", "The remaining notes are on the crystal's structure and ground state.", "r²SCAN can make the volume of a compound of divalent Eu 5% too small.", "r²SCAN puts europium's filled 4f states too high, so the real gap may be much wider than r²SCAN's.", "With spin–orbit coupling a gap in r²SCAN is usually too narrow, so it needn't be nearer the real one than the gap without.", "r²SCAN can choose the wrong magnetic order, or give one to a crystal that really has none."], "caution": "Some of these results are doubtful; see the notes after them.", "values": {"surface_energy_J_per_m2": 0.51, "ionisation_energy_eV": 3.64, "electron_affinity_eV": 2.76, "ionisation_energy_hse06_eV": 4.85, "electron_affinity_hse06_eV": 2.61, "gap_at_face_eV": 0.88, "tensile_surface_stress_averaged_over_directions_N_per_m": 0.3, "outer_atoms_move_out_from_slab_middle_A": {"Te": 0.14}, "moment_within_spheres_of_topmost_atoms_μB": {"Eu": 6.78}, "their_moment_within_spheres_in_the_crystal_μB": {"Eu": 6.76}}, "structure": {"origin_choice": 2, "cell": {"a": 4.205, "c": 9.148}, "sites": [["Eu", "2c", 0.25, 0.25, 0.3493], ["Cu", "2a", 0.75, 0.25, 0], ["Te", "2c", 0.25, 0.25, 0.8232], ["F", "2b", 0.75, 0.25, 0.5]], "relaxed_in": "r²SCAN", "starting_structure": "a calculated one from the Materials Project", "slab": {"atoms": 40, "thickness_A": 19.1, "surface_cell": {"a": 4.21, "b": 10.07, "gamma": 90.0}}}, "ground_state": {"method": "r²SCAN", "program": "our DFT code", "energy_above_hull_meV_per_atom": 37, "magnetic_order": "ferromagnetic", "kind_of_order_is_decided_in_this_method": false}, "notes_on_the_results": {"notes": ["The band edges in HSE06 rest on its gap for the crystal, of 2.24 eV. With divalent europium this gap depends on the code: VASP's is usually about 0.3 eV narrower than our DFT code's.", "The values leave out spin–orbit coupling, which takes the crystal's gap from 0.88 to 0.61 eV, and can move both band edges.", "Another cut of this face, which the learned potential puts about as low or lower, wasn't calculated to the end or failed a check.", "The remaining notes are on the crystal's structure and ground state.", "Going by its formulas, the lowest mixture of competing phases holds more trivalent Eu than the crystal does. r²SCAN binds that ion too weakly, and so puts the crystal too low against that mixture.", "The magnetic order is undecided, since the lowest states are too close to rank with confidence.", "The gap depends on the order: in r²SCAN and on the same k-points, another state, with opposed spins and no net moment, has a gap that is 0.06 eV wider."]}, "run_times": {"this_property": ["The learned potential PET-OMat, first guess at the structure, which DFT may not use (8 atoms): 11 s on 4 vCPUs (Intel Xeon).", "The learned potential PET-OMat, screening and relaxations of candidate slabs, 3 runs (at most 96 atoms): from 32 s (1 face) to 3.1 min (12 faces) on 16 vCPUs, summing to 4.4 min.", "Our DFT code, r²SCAN relaxation in a fixed cell, 8 runs (spin-polarised, cell with vacuum): from 52 s (24 atoms, 18 k-points, 4 steps) to 2.4 min (40 atoms, 18 k-points, 7 steps) on 16 vCPUs, summing to 12 min.", "Our DFT code, r²SCAN single point, 9 runs (spin-polarised, cell with vacuum): from 31 s (24 atoms, 21 k-points) to 93 s (48 atoms, 21 k-points) on 16 vCPUs, summing to 8.3 min.", "Our DFT code, r²SCAN single point, 5 runs (spin-polarised): from 15 s (8 atoms, 224 k-points) to 98 s (24 atoms, 8 k-points, cell with vacuum) on 4 vCPUs, summing to 4.3 min.", "Our DFT code, r²SCAN single point with band energies, 4 runs (bands at 21 k-points, spin-polarised, cell with vacuum): from 86 s (40 atoms, 28 k-points) to 2.4 min (40 atoms, 21 k-points) on 16 vCPUs (AMD EPYC), summing to 7.6 min.", "Our DFT code, r²SCAN single point with band energies, 2 runs (8 atoms, bands at 1 k-point, spin-polarised): 12 s (75 k-points) and 17 s (128 k-points) on 4 vCPUs (Intel Xeon).", "Our DFT code, HSE06 single point with band energies (8 atoms, 75 k-points, bands at 5 k-points, spin-polarised): 28 s on 16 vCPUs (AMD EPYC).", "Our DFT code, HSE06 single point with band energies (8 atoms, 75 k-points, bands at 1 k-point, spin-polarised): 28 s on 16 vCPUs (AMD EPYC).", "Our DFT code, HSE06 single point, 3 runs (8 k-points, spin-polarised, cell with vacuum): from 2.8 min (24 atoms) to 4.8 min (32 atoms) on 16 vCPUs (AMD EPYC), summing to 11 min.", "Together these used 12 vCPU-hours.", "These runs were for 4 cuts of its faces together."]}}